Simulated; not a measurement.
{"step": "CH3OH* → CH3O* + H*", "face": "Mo(321)", "about": "Part of a network of reactions for the thermal atomic layer deposition of Mo on itself. The slab was cut from the crystal at rev-vdW-DF2's lattice (a = 3.149 Å), and is 8.2 Å thick, with its lowest 45% of atoms held. It has narrow (110) terraces, between close-packed steps. In rev-vdW-DF2's tests of this slab with Cl, CO and an adatom, a finer k-mesh than the energies' moved an energy of adsorption by up to 0.02 eV (0.9%), a wider cell (where the site was the same) by 0.010 eV (0.5%), and more held layers by 0.007 eV (0.4%), where the percentages are of those energies' mean size.", "method": "Plane-wave PAW DFT in our DFT code. rev-vdW-DF2 made the structures and vibrations, from starts that learned potentials proposed, and r²SCAN+rVV10, optB88-vdW and RPBE are single points on those structures. optB88-vdW is close kin to rev-vdW-DF2, so their agreement shows little, and RPBE has no dispersion, so it binds large fragments too weakly. A star marks what is adsorbed. Each fragment is alone in its cell on a clean face, where a film that grows is crowded and rough. Energies are electronic, with no zero-point energy unless they say so. The slab is Mo66, with its lowest 30 atoms held, in a cell of 1.11 nm² by 25 Å, with a dipole correction. Its k-mesh is 2×2 shifted for structures and 3×3 for energies, which are extrapolated from a Gaussian smearing of 0.2 eV. Each energy had a search for lower electronic states. rev-vdW-DF2's also tested for a magnet, and the other methods have spin only where it found one. Wavenumbers are with the slab held still, so by the reduced mass the stretch of a bond to one of its atoms is too low, by up to about half where that atom is much the lighter. Reactants and products are each at their lowest found, and apart, from runs that aren't among those timed here. Free molecules and solids were relaxed in rev-vdW-DF2 too, in cells and meshes of their own, and each method has one cutoff for them and the slab. Atoms count as bonded within 1.22 times the sum of their covalent radii plus 0.1 Å, and hollows of different stacking aren't told apart.", "search": "The learned potential PET-MAD began 18 scans and 40 guesses with the bonds half made, and refined the lowest, which it also tried at 24 other places. Another learned potential climbed from 32 copies of the lowest tops. DFT tried 3 of the lowest paths, and a lower one may exist. Moves between sites and conformers are taken to be faster than the step. One calculator jumped between all these structures, which is the likely cause of any warning on its trajectory's energy.", "known_errors": ["Against 15 barriers of small molecules on Ru, Rh, Ir and NiAl, derived from measurements (three are those of functionals that match molecular beams, one of them RPBE), the mean absolute error was 0.41 eV (46% of the mean size) in rev-vdW-DF2, 0.50 (55%) in r²SCAN+rVV10, 0.35 (39%) in optB88-vdW and 0.16 (18%) in RPBE. On average rev-vdW-DF2 put the 7 from the gas 0.56 eV (77%) too low, the 5 splittings on the surface 0.29 eV (31%) too low and the 3 recombinations 0.28 eV (22%) too high. In rev-vdW-DF2, 29 differences between them of over 0.2 eV (0.87 on average) were 58% off, and 86% had the right sign. So rev-vdW-DF2 missed our pass mark (0.2 eV and 25%, with differences under 50% off and 85% right in sign). RPBE met it. Trends between faces are barely tested. No measured case had a halogen, a precursor or a large ligand, or was on Mo or a silicide.", "A random 162 steps were searched again on PET-MAD alone, about three times as hard and from another seed. In rev-vdW-DF2 its top was over 0.1 eV lower (about 14% of a typical barrier) in 24, and that much higher in 11. Only 10 of the lower ones were converged saddles that lead to the products, and those were at most 0.5 eV lower.", "As a test of the program alone, VASP made r²SCAN+rVV10 single points on the same structures for 1099 steps of smaller fragments without spin. Its barriers differed from our DFT code's by a mean 0.004 eV (0.6% of their mean size), and by at most 0.03."], "outcome": "The top is a saddle that was converged on DFT's forces, with a negative curvature along its mode. DFT relaxations from its two sides gave the structures before and after it. Those could stop at 0.05 eV/Å, so either may be a shelf and no true minimum.", "top_above_the_reactants_eV": {"rev-vdW-DF2": 0.3, "r²SCAN+rVV10": 0.37, "optB88-vdW": 0.32, "RPBE": 0.43, "range": "0.13 eV, 37% of their mean size (0.07 eV without RPBE)"}, "top_above_the_free_molecule_eV": {"rev-vdW-DF2": -0.74, "r²SCAN+rVV10": -0.83, "optB88-vdW": -0.73, "RPBE": -0.03, "range": "0.80 eV, 137% of their mean size (0.10 eV without RPBE)", "signs": "too near zero to tell"}, "reaction_energy_eV": {"rev-vdW-DF2": -1.73, "r²SCAN+rVV10": -1.87, "optB88-vdW": -1.78, "RPBE": -1.7, "range": "0.17 eV, 10% of their mean size (0.14 eV without RPBE)", "signs": "agree"}, "rates": {"about": "By transition-state theory, at kT/h over the highest in free energy of the top and the two sides, with no tunnelling, diffusion or count of equivalent paths. Where two fragments meet, a constant is per site, and is to be multiplied by both coverages. The adsorbate's atoms vibrate harmonically on a rigid slab, with imaginary modes and those under 50 cm⁻¹ raised to that, which understates the entropy of what is loosely bound.", "°C": [200, 300, 400], "forward": {"rev-vdW-DF2_zero_point_change_to_the_top_eV": -0.2, "rev-vdW-DF2_prefactor_over_the_top_at_300_°C_per_s": "5.8e+12", "log10_rate_constant_per_s": {"rev-vdW-DF2": [11.7, 11.9, 12.1], "r²SCAN+rVV10": [10.9, 11.3, 11.6], "optB88-vdW": [11.5, 11.8, 12.0], "RPBE": [10.3, 10.8, 11.2], "range": [1.4, 1.1, 0.9], "range_without_RPBE": [0.8, 0.6, 0.5]}}, "backward": {"rev-vdW-DF2_zero_point_change_to_the_top_eV": -0.08, "rev-vdW-DF2_prefactor_over_the_top_at_300_°C_per_s": "1.2e+13", "log10_rate_constant_per_s": {"rev-vdW-DF2": [-7.7, -4.0, -1.4], "r²SCAN+rVV10": [-9.9, -5.9, -3.0], "optB88-vdW": [-8.4, -4.6, -1.9], "RPBE": [-8.7, -4.9, -2.1], "range": [2.2, 1.9, 1.6], "range_without_RPBE": [2.2, 1.9, 1.6]}}, "from_the_gas": {"about": "Of an ideal gas that is trapped at every collision, and then either leaves or takes this step, on 15 sites a nm².", "collisions_per_site_and_s_at_10_Pa": [14000.0, 13000.0, 12000.0], "log10_chance_per_collision": {"rev-vdW-DF2": [0.0, 0.0, 0.0], "r²SCAN+rVV10": [0.0, 0.0, 0.0], "optB88-vdW": [0.0, 0.0, 0.0], "RPBE": [-1.7, -1.9, -2.0], "range": [1.7, 1.9, 2.0], "range_without_RPBE": [0.0, 0.0, 0.0]}}}, "in_rev-vdW-DF2": {"apart": {"CH3OH*": "O to 2 Mo", "CH3O*": "O to 2 Mo", "H*": "H to 2 Mo"}, "along_the_path": {"before": {"eV_against_the_top_on_the_structures_mesh": -0.29, "parting_O5–H6_Å": 1.0, "bonded": "O to 2 Mo"}, "top": {"eV_against_the_top_on_the_structures_mesh": 0.0, "parting_O5–H6_Å": 1.3, "bonded": "O to 2 Mo; H to 1 Mo"}, "after": {"eV_against_the_top_on_the_structures_mesh": -1.97, "parting_O5–H6_Å": 3.32, "bonded": "O to 2 Mo; H to 3 Mo"}}, "at_the_top": {"bonds_to_the_slab_Å": {"O5–Mo(s)": [2.25, 2.27], "H6–Mo(s)": [2.17]}, "own_bonds_Å": {"C1–H2": 1.1, "C1–H3": 1.1, "C1–H4": 1.1, "C1–O5": 1.45}, "bader_charge_e": -0.43, "bader_charges_e": {"C1": 0.43, "H2": 0.03, "H3": 0.03, "H4": 0.03, "O5": -1.09, "H6": 0.15}, "work_function_eV": {"clean": 4.45, "with_it": 3.99}, "d_band_centre_of_the_bonded_atoms_when_clean_eV": -0.18, "largest_move_of_a_slab_atom_Å": 0.09, "wavenumbers_cm-1": "1385i 76 91 121 190 250 302 523 923 1036 1125 1154 1397 1432 1438 2937 3018 3028", "structure_Å": "C1 0.00 0.00 2.72; H2 -0.71 -0.66 3.24; H3 1.03 -0.25 3.01; H4 -0.22 1.05 2.95; O5 -0.14 -0.21 1.29; H6 0.55 0.63 0.58; Mo(s) -2.05 -0.18 0.05; Mo(s) 0.07 -2.05 0.02; Mo(s) 0.02 0.61 -1.53"}}, "notes": ["No barrier was sought between the gas and its adsorbed state."], "run_times": ["a search for a fragment's poses with the learned potential PET-MAD (72 atoms): 202 s on 16 vCPUs (Intel Xeon).", "a search for a step's saddles with the learned potential PET-MAD (72 atoms): 1,815 s on 16 vCPUs (Intel Xeon).", "rev-vdW-DF2 search for a saddle and its ends in our DFT code, with the learned potential PET-MAD choosing the steps (72 atoms): 2,104 s on 16 vCPUs (Intel Xeon).", "rev-vdW-DF2 relaxation of a slab in our DFT code (66 atoms): 29 s on 16 vCPUs (AMD EPYC).", "rev-vdW-DF2 single point on a slab in our DFT code, with a search for lower electronic states, 3 runs (66 to 72 atoms): 16 to 1,617 s each on 16 vCPUs (AMD EPYC, Intel Xeon).", "r²SCAN+rVV10 single point on a slab in our DFT code, with a search for lower electronic states, 2 runs (66 to 72 atoms): 117 to 523 s each on 16 vCPUs (AMD EPYC, Intel Xeon).", "optB88-vdW single point on a slab in our DFT code, with a search for lower electronic states, 2 runs (66 to 72 atoms): 36 to 55 s each on 16 vCPUs (AMD EPYC).", "RPBE single point on a slab in our DFT code, with a search for lower electronic states, 2 runs (66 to 72 atoms): 34 to 116 s each on 16 vCPUs (AMD EPYC, Intel Xeon).", "searches for saddles and their ends with a learned potential, and not DFT (72 atoms): 15 s on one shared H100.", "rev-vdW-DF2 force constants of an adsorbate by finite differences in our DFT code (72 atoms): 2,444 s on 16 vCPUs (Intel Xeon)."]}